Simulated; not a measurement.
{"formula": "Cs2MgZnF6", "space_group": "R-3m", "property": "orbital make-up of the electronic states", "method": {"name": "r²SCAN, with Löwdin's projections of the states", "program": "our DFT code", "known_error": "In our tests on 61 crystals, our DFT code and VASP agreed within 0.05 eV on a centre and 1 point on a share nine times in ten, but another choice of orbitals often changes a share by 10 to 60% of itself, and typically moves a centre by 0.1 eV, or by 0.3 for an early metal's d and 0.7 for a metal's p."}, "notes": ["Our DFT code projects the states on free atoms' orbitals, made orthogonal by Löwdin's method, and our own script averages over energy, so counts and shares are approximate.", "A shell's centre is the mean energy of the middle 80% of its filled states, over all its element's atoms, and its marks are the means around their 10% and 90% points. Its count includes its share of the bonds, so a formally empty shell has one too.", "What a shell has below the lowest energy that is counted, as in the 2s bands of N, O and F, is left out, so its count can be short.", "In our tests against measurement (in arXiv:1505.05245 and arXiv:2007.11150), r²SCAN put the d states of Zn and Cd 1.6 to 3.2 eV too high.", "Energies are from the valence-band top, and states are counted down to −12 eV, or −17 for Cs 5p and Zn 3d. A shell may have gaps between its marks, so its centre is a mean and needn't be a level. Weight in a distant band can pull a mark far out, and the centre too.", "The shares of the highest filled and the lowest empty state are means over any states that are degenerate with them. Those within 0.3 eV can differ, since a flatter band nearby can outweigh that state.", "The empty d shell of Cs isn't projected on, so the other atoms' shares take in part of that weight.", "These states are calculated without spin–orbit coupling, which would split Cs 5p.", "The remaining notes are on the crystal's structure and ground state.", "The gap of a halide in r²SCAN is typically 25 to 35% too narrow, by our tests."], "caution": "Some of these results are doubtful; see the notes after them.", "structure": {"cell": {"a": 6.102, "c": 29.519}, "sites": [["Cs", "6c", 0, 0, 0.1295], ["Cs", "6c", 0, 0, 0.286], ["Mg", "6c", 0, 0, 0.4064], ["Zn", "3a", 0, 0, 0], ["Zn", "3b", 0, 0, 0.5], ["F", "18h", 0.1417, 0.8583, 0.4538], ["F", "18h", 0.1664, 0.8336, 0.6276]], "relaxed_in": "r²SCAN", "starting_structure": "a calculated one from the Alexandria database"}, "values": {"filled_shells": {"Cs 5p": {"electrons_per_atom": 5.9, "centre_eV": -4.78, "lower_mark_eV": -5.3, "upper_mark_eV": -2.6}, "Zn 3d": {"electrons_per_atom": 10.0, "centre_eV": -2.99, "lower_mark_eV": -4.1, "upper_mark_eV": -0.7}, "F 2p": {"electrons_per_atom": 5.8, "centre_eV": -1.86, "lower_mark_eV": -4.0, "upper_mark_eV": -0.9}}, "shares_within_0.3_eV_of_the_valence_band_top_percent": {"F 2p": 64, "Zn 3d": 33, "the rest": 3}, "shares_within_0.3_eV_of_the_conduction_band_bottom_percent": {"F 2p": 7, "the rest": 93}, "shares_of_the_highest_filled_state_percent": {"F 2p": 64, "Zn 3d": 32, "the rest": 4}, "shares_of_the_lowest_empty_state_percent": {"F 2p": 5, "the rest": 95}}, "ground_state": {"method": "r²SCAN", "program": "our DFT code", "energy_above_hull_meV_per_atom": 10, "magnetic_order": "none"}, "notes_on_the_results": {"notes": ["The highest energy at which Cs 5p holds most of the states is −4.52 eV, with no empty range between that and the next filled states.", "The rest of the states lies in shells that aren't named, such as most elements' outer s, or in no orbital, as between the atoms. At the conduction-band bottom it is so large that the named shells are a poor description. Most metals' empty p shells aren't projected on, so their neighbours' counts and shares take in part of that weight."]}, "run_times": {"this_property": ["Our DFT code, r²SCAN single point with density of states (20 atoms, 5×5×5 k-mesh, 11×11×11 k-mesh for the density of states): 38 s on 16 vCPUs (Intel Xeon)."]}}